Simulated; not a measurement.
{"formula": "Ca2Ir3AgSn4", "space_group": "P-4m2", "property": "Bader charges", "method": {"name": "r²SCAN, with Bader's analysis of the density", "program": "our DFT code", "known_error": "In our tests on over 100 crystals, our DFT code's and VASP's mean charges of an element differed by 0.01 e in the median, and by about 0.3 e at most, in perchlorates, where our DFT code's match a calculation with all the electrons."}, "notes": ["Sites are numbered by element in the order of the structure's list, and are given only where an element's atoms differ by 0.05 e or more.", "A Bader charge is not an oxidation state: in a salt it's usually smaller, and in an alloy it also counts how the atoms share the space.", "Our own script averages the atoms' charges, and gives any maximum of the density on a bond between two like atoms of a non-metal or metalloid to those atoms.", "Electrons between the atoms, as in an electride, count as an atom's unless the density has a maximum there.", "The values leave out spin–orbit coupling."], "structure": {"cell": {"a": 4.469, "c": 11.046}, "sites": [["Ca", "2g", 0, 0.5, 0.2534], ["Ir", "1a", 0, 0, 0], ["Ir", "2g", 0, 0.5, 0.6306], ["Ag", "1b", 0.5, 0.5, 0], ["Sn", "1c", 0.5, 0.5, 0.5], ["Sn", "1d", 0, 0, 0.5], ["Sn", "2g", 0, 0.5, 0.8647]], "relaxed_in": "r²SCAN", "starting_structure": "a calculated one from the Alexandria database"}, "values": {"mean_charges_e": {"Ca": 1.46, "Ir": -1.43, "Ag": -0.31, "Sn": 0.42}, "charges_of_unlike_sites_e": {"Ir1": -1.15, "Ir2": -1.57, "Sn1": 0.57, "Sn2": 0.57, "Sn3": 0.27}, "mean_basin_volumes_Å3": {"Ca": 14.7, "Ir": 28.2, "Ag": 21.0, "Sn": 21.4}}, "ground_state": {"method": "r²SCAN", "program": "our DFT code", "energy_above_hull_meV_per_atom": 93, "magnetic_order": "none"}, "run_times": {"this_property": ["Our DFT code, r²SCAN single point with Bader charges (10 atoms, 384 k-points): 64 s on 4 vCPUs (Intel Xeon)."]}}